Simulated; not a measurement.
{"formula": "CsC8", "space_group": "P6_222", "property": "relaxed structure and formation energy", "method": {"name": "r²SCAN", "program": "dft", "known_error": "On alloys and other crystals with few anions or none in our tests, it missed measured formation enthalpies by 0.05 eV per atom and volumes by 1.5% on average. Its competing phases and elements may have used one too. Put on one zero, their energies agreed within 0.13 meV per atom in nine of ten, but about one magnetic run in fifty ended in another state."}, "notes": ["A learned potential took the relaxation's first steps, and DFT finished it. No distortion of lower symmetry was looked for, except any that an order of spins or orbitals brings, so the crystal may be unstable against one.", "The hull is built from a list of measured and predicted phases of these elements, in the same method. Most of those were relaxed by a learned potential and then loosely by DFT, which in a few left the potential's cell as it was.", "The states at the Fermi level are averaged over about 0.1 eV.", "A label such as C1 counts that element's sites, in the structure's order.", "The formation energy is relative to bcc Cs and graphite."], "structure": {"cell": {"a": 4.949, "c": 17.988}, "sites": [["Cs", "3c", 0.5, 0, 0], ["C", "6j", 0.1667, 0.3334, 0.5], ["C", "6j", 0.3333, 0.6666, 0.5], ["C", "12k", 0.1666, 0.3334, 0.8348]], "relaxed_in": "r²SCAN", "before_relaxation": {"source": "a calculated one from the Materials Cloud three-dimensional crystals database, as copied in the data set Massive Atomic Diversity", "space_group": "P6_222", "cell": {"a": 4.954, "c": 17.579}, "sites": [["Cs", "3c", 0.5, 0, 0], ["C", "6j", 0.1667, 0.3334, 0.5], ["C", "6j", 0.3333, 0.6666, 0.5], ["C", "12k", 0.1666, 0.3334, 0.8347]]}}, "values": {"formation_energy_eV_per_atom": -0.081, "energy_above_hull_meV_per_atom": 0, "cohesive_energy_eV_per_atom": 6.93, "band_gap_eV": 0.0, "states_at_fermi_level_per_eV_per_atom": 0.18, "unenhanced_sommerfeld_coefficient_mJ_per_K2_per_mol_of_atoms": 0.43, "density_g_per_cm3": 2.99, "volume_Å3_per_atom": 14.13, "magnetic_order": "none", "dimensions_of_bonding": 3, "is_polar": false, "nearest_neighbours_Å": {"C–C": 1.43, "Cs–C": 3.32}, "neighbours": {"Cs": "12 C (8 at 3.32 and 4 at 3.34 Å)", "C1": "3 C at 1.43 Å and 2 Cs at 3.32 Å", "C2": "3 C at 1.43 Å and 2 Cs at 3.32 Å", "C3": "3 C at 1.43 Å and 1 Cs at 3.34 Å"}, "lowest_mixture_of_other_formulas": [{"formula": "CsC6", "space_group": "P6_3/mmc", "share_of_atoms": 0.778, "formation_energy_eV_per_atom": -0.073, "structure_is_from": "OQMD"}, {"formula": "C", "share_of_atoms": 0.222}], "energy_above_that_mixture_meV_per_atom": -25}, "measured": ["Measured on CsC8 (phase not stated): Sommerfeld coefficient 0.631 mJ/(K²·mol of atoms) (low-temperature specific heat).", "Measured on C8Cs (phase not stated): Sommerfeld coefficient 0.63 mJ/(K²·mol of atoms) (low-temperature specific heat).", "Measured on C8Cs (phase not stated): band gap 0 eV (a metal, no gap).", "Measured on C8Cs (phase not stated): formation enthalpy -83.2 kJ/mol.", "Measured on C8Cs (phase not stated): formation enthalpy -84.5 kJ/mol (from graphite and excess metal).", "Measured on C8Cs (phase not stated): formation enthalpy -84.5 kJ/mol, or -0.0973 eV/atom (from graphite and excess metal)."], "notes_on_the_results": {"notes": ["Another structure of this formula, one built by analogy with a form of RbC₈, in space group Fddd, lies 1 meV per atom above the crystal, which counts as a tie, and has nearly the same volume.", "Another structure of this formula, one from the Materials Project in space group P6/mmm, lies 4 meV per atom above the crystal, which counts as a tie, and has nearly the same volume.", "No moments survive from a start with parallel spins."]}, "run_times": {"relaxation_and_ground_state": ["The learned potential PET-MAD, first guess at the structure, which DFT may not use (27 atoms): 20 s on 4 vCPUs (AMD EPYC).", "r²SCAN single point, 2 runs (27 atoms): 21 s (98 k-points, light settings) and 32 s (50 k-points, spin-polarised) on 4 vCPUs (AMD EPYC).", "r²SCAN single point, 2 runs (27 atoms): 11 s (98 k-points, spin-polarised, light settings) and 15 s (300 k-points) on 16 vCPUs (AMD EPYC).", "r²SCAN relaxation (27 atoms, 128 k-points, 6 steps): 21 s on 16 vCPUs (AMD EPYC).", "r²SCAN single point with band energies (27 atoms, 192 k-points, bands at 78 k-points): 27 s on 16 vCPUs (AMD EPYC).", "Together these used 25 vCPU-minutes."]}}